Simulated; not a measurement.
{"material": "amorphous SiO₂/largely crystalline HfO₂ with an oxide layer of Ho, at 10.9×10¹⁴ cations/cm²", "family": "thinner and thicker dipole layers between amorphous silica and largely crystalline hafnia", "design": {"dopant": "Ho", "codopant": null, "share": 50, "cations": 12}, "added_cations_1e14_per_cm2": {"Ho": 10.88}, "method": "Learned potentials made this structure. NEP89 quenched the two films, and PET-MAD relaxed them, and then, with every mass set to 25 u, melted the middle of the stack at 5000 K, held it at 3200 K for 4.5 ps, cooled it to 1400 K in 9 ps and then to 100 K, and relaxed it. r²SCAN in our DFT code at 500 eV (PAW, Γ point, dipole correction) then relaxed it for up to 12 steps, towards 0.12 eV/Å. Atoms tagged 0 stayed where the potentials put them, and those tagged 2 moved as one body. The undoped stacks' and crystalline oxides' values were calculated beforehand in our DFT code, with the same PAW files. A threshold shift is the vacuum step of a blank, which is the same stack with a layer of HfO₂, less this stack's. The learned potential is poor for open 4f shells, so it melted Y in place of Ho, and only the DFT relaxation tells the two apart. There Ho is trivalent, with its 4f electrons held in the core, so their levels are left out of the gap. The blank's layer has as many cations as this one. What HSE06 adds to the blank is taken from a blank with eight. No cell was tested for whether bonds still join the silica to the hafnia.", "check_against_measurements": "At this dose the method failed its check. With La, Al and Y, mean shifts from the blank were 0.37 V off, where predicting no shift gives 0.29, though the three came out in the measured order. From the stack with no layer, which wasn't the check's zero, they were 0.20 V off. The measured values were interpolated or scaled from other doses, and the other elements and quantities are unchecked at this one. No measured shift was compared for Ho.", "limits": "There is no silicon channel, gate metal or fixed charge, and the layer was put at the interface by hand. The potentials have no explicit long-range electrostatics. PET-MAD's energies favour large dipoles more than r²SCAN's do, so it probably exaggerates differences between layers. The slab's free faces can set its gap. The melt's height is fixed by an assumed volume for each oxide, which the added thickness mostly repeats.", "note": "This is one small glass. Its step scatters from glass to glass by 0.6 to 1.2 V, depending on the layer, so only the mean of many is a prediction. A state's shares are as our DFT code divides it among the atoms, and another division would give other shares.", "caution": "Some of these results are doubtful; see the notes after them.", "zero_of_the_shifts": "The blank only adds HfO₂ to HfO₂, which should shift nothing, yet its vacuum step lies 0.41 ± 0.05 V from that of the stack with no layer, for an unknown cause. So the zero of these shifts is unsure by about that much, and those from the blank were mostly more negative than the measured ones.", "threshold_shift_of_all_cells_V": {"mean": -0.715, "standard_error": 0.075, "cells": 128, "mean_from_the_stack_with_no_layer": -0.305}, "r2SCAN": {"vacuum_step_hafnia_less_silica_eV": -1.055, "slab_gap_eV": 3.784, "highest_filled_state_shares": {"Si": 0.0, "O": 0.95, "Hf": 0.03, "Ho": 0.02}, "lowest_empty_state_shares": {"Si": 0.05, "O": 0.64, "Hf": 0.11, "Ho": 0.2}, "threshold_shift_V": -0.309, "largest_force_left_eV_per_angstrom": 0.071, "dopants": {"Ho": {"effective_coordination_number": 4.98, "oxygen_bond_angstrom": 2.221, "share_of_its_oxygens_on_Si": 0.39, "share_of_its_oxygens_on_Hf": 0.61}}, "Si_O_Si_bridges": 41, "oxygens_on_one_Si": 14, "O_O_bonds": 0}, "structure_from_the_learned_potentials": {"cell_angstrom": [10.5, 10.5, 31.0], "elements": "Si O O O O Si Si O O O Si O Si O O Si Si O Si Si O O O O O O O Si O O Si O O O O O O O Si O Si Si O O Si O Si O O O O Si O O O O Si O O O Si O O Si O O Si O O Si Si Si O O O O Hf O O Hf Hf O O O O O Hf O O O O O Hf O O O Hf O O O O O O Hf O O Hf Hf Hf O O O O O Hf O O Hf Hf Hf O O Hf O O Hf O O O O Hf Hf O O Hf O Hf O Hf Hf O Hf Hf O O Ho Ho Ho O Ho Ho Ho O O Ho O O O O O O O O O O O Ho Ho Ho Ho O Ho O O", "tags": "111110100100100011010101010011010011110010011010100100100001111001011011112111211211121112121122212211112122121221111112222221212122112222122222111111111111111111111111111111", "positions_angstrom": [[6.436, 3.477, 11.975], [7.704, 0.321, 10.578], [2.889, 8.575, 10.485], [0.053, 4.132, 16.808], [6.98, 2.846, 10.616], [1.683, 9.349, 6.131], [9.088, 6.917, 9.794], [3.358, 4.165, 8.727], [4.925, 0.256, 5.889], [8.322, 8.239, 10.26], [9.61, 0.079, 6.316], [5.833, 0.377, 8.356], [3.841, 1.92, 11.612], [0.012, 7.313, 9.008], [5.95, 8.423, 5.559], [5.747, 9.278, 8.626], [8.206, 1.861, 10.205], [2.524, 2.547, 12.255], [7.364, 8.308, 6.404], [7.633, 1.768, 15.782], [2.105, 6.207, 7.975], [8.483, 7.272, 19.282], [8.967, 1.576, 6.138], [1.119, 1.934, 17.274], [4.511, 8.769, 7.68], [5.463, 8.709, 10.097], [7.072, 8.589, 7.987], [4.584, 9.181, 6.086], [0.008, 4.731, 12.627], [3.768, 0.256, 11.748], [1.116, 0.447, 8.436], [5.457, 4.709, 11.984], [8.209, 4.13, 6.828], [3.106, 8.949, 5.408], [8.665, 6.384, 13.666], [4.584, 7.643, 12.274], [9.032, 5.885, 11.046], [5.3, 2.194, 12.374], [8.014, 2.541, 7.06], [8.266, 6.064, 8.728], [0.265, 8.833, 12.623], [0.682, 6.831, 7.603], [0.907, 7.991, 6.525], [1.621, 9.757, 12.54], [8.244, 9.462, 11.303], [1.533, 2.036, 8.421], [0.168, 2.644, 16.126], [8.243, 2.182, 8.632], [1.667, 5.329, 10.604], [2.145, 10.183, 7.443], [6.48, 2.259, 6.652], [2.438, 9.946, 11.143], [10.131, 0.107, 7.873], [10.202, 5.732, 6.947], [9.282, 1.911, 15.777], [7.892, 6.78, 6.234], [8.597, 5.654, 7.178], [3.987, 2.076, 7.461], [8.492, 9.428, 5.996], [0.636, 7.339, 12.063], [1.209, 5.819, 12.104], [3.942, 6.377, 9.893], [9.571, 2.15, 10.999], [5.31, 1.259, 7.093], [0.48, 10.253, 5.437], [3.785, 2.069, 10.017], [3.064, 2.584, 8.659], [1.468, 0.117, 10.018], [7.41, 9.139, 12.641], [2.675, 5.5, 9.294], [4.275, 7.743, 10.711], [8.863, 5.303, 12.552], [4.78, 8.493, 18.795], [3.326, 7.945, 21.444], [1.948, 9.293, 23.778], [6.55, 7.959, 20.884], [9.051, 0.794, 21.225], [3.091, 9.674, 16.88], [8.946, 9.293, 23.777], [3.222, 7.43, 18.099], [1.877, 9.251, 21.115], [3.698, 8.966, 25.591], [3.552, 0.182, 21.867], [5.762, 0.798, 19.379], [10.46, 5.114, 21.974], [1.944, 1.32, 23.577], [6.438, 7.145, 18.807], [7.445, 5.351, 21.981], [3.63, 5.312, 21.908], [5.447, 4.041, 23.777], [0.453, 5.467, 19.401], [8.948, 4.045, 23.78], [1.552, 5.954, 21.014], [0.145, 9.915, 17.262], [3.697, 1.274, 25.531], [0.196, 6.526, 25.541], [3.699, 10.406, 24.06], [8.74, 4.019, 19.424], [7.197, 6.525, 25.536], [1.948, 4.044, 23.775], [0.454, 0.052, 21.982], [7.208, 0.022, 21.994], [2.953, 5.963, 19.404], [4.11, 4.29, 19.998], [0.2, 3.715, 25.59], [7.044, 8.532, 17.397], [5.447, 7.82, 25.167], [0.196, 10.408, 24.061], [5.566, 1.036, 21.314], [7.196, 3.715, 25.592], [5.518, 5.731, 20.098], [0.196, 8.968, 25.59], [8.945, 1.321, 23.58], [9.143, 9.5, 20.428], [5.68, 4.816, 16.554], [7.346, 2.416, 21.128], [4.011, 4.521, 15.336], [8.719, 3.965, 21.422], [5.018, 6.972, 21.608], [8.946, 7.821, 25.167], [8.948, 6.572, 23.583], [3.698, 6.524, 25.539], [5.446, 2.569, 25.166], [5.445, 1.32, 23.58], [0.197, 1.274, 25.533], [2.201, 1.936, 21.552], [7.195, 8.966, 25.591], [0.962, 2.871, 14.736], [5.445, 6.568, 23.583], [1.9, 8.83, 19.138], [8.947, 2.569, 25.166], [1.946, 7.822, 25.17], [1.869, 0.894, 19.889], [4.21, 2.608, 21.234], [0.197, 5.16, 24.068], [5.448, 9.291, 23.774], [3.698, 5.158, 24.065], [7.198, 1.273, 25.537], [1.793, 0.088, 18.022], [7.198, 5.156, 24.065], [1.946, 6.572, 23.586], [1.947, 2.569, 25.162], [7.198, 10.407, 24.063], [3.697, 3.715, 25.59], [7.006, 3.155, 16.381], [1.968, 4.867, 15.372], [8.742, 7.6, 21.422], [0.7, 8.375, 15.88], [6.208, 6.065, 15.003], [0.327, 3.166, 19.163], [0.446, 2.463, 12.568], [5.832, 10.383, 13.313], [2.298, 5.696, 13.301], [7.084, 1.306, 14.368], [9.362, 5.823, 17.936], [5.087, 3.633, 18.372], [9.415, 7.484, 16.478], [9.804, 9.704, 11.674], [2.102, 3.648, 20.403], [7.87, 3.985, 12.712], [0.606, 7.716, 21.329], [9.066, 1.279, 19.212], [7.328, 0.741, 17.042], [7.211, 5.616, 17.64], [10.348, 2.507, 21.301], [5.792, 9.275, 15.078], [7.127, 2.459, 18.702], [7.61, 7.743, 15.044], [8.764, 9.591, 18.314], [5.429, 9.918, 17.192], [4.79, 6.395, 17.437], [4.65, 5.877, 13.511], [2.05, 6.778, 16.486], [10.214, 8.836, 14.102]]}, "structure_after_r2SCAN": {"cell_angstrom": [10.5, 10.5, 31.0], "elements": "Si O O O O Si Si O O O Si O Si O O Si Si O Si Si O O O O O O O Si O O Si O O O O O O O Si O Si Si O O Si O Si O O O O Si O O O O Si O O O Si O O Si O O Si O O Si Si Si O O O O Hf O O Hf Hf O O O O O Hf O O O O O Hf O O O Hf O O O O O O Hf O O Hf Hf Hf O O O O O Hf O O Hf Hf Hf O O Hf O O Hf O O O O Hf Hf O O Hf O Hf O Hf Hf O Hf Hf O O Ho Ho Ho O Ho Ho Ho O O Ho O O O O O O O O O O O Ho Ho Ho Ho O Ho O O", "tags": "111110100100100011010101010011010011110010011010100100100001111001011011112111211211121112121122212211112122121221111112222221212122112222122222111111111111111111111111111111", "positions_angstrom": [[6.34, 3.436, 11.927], [7.643, 0.258, 10.539], [2.887, 8.582, 10.413], [-0.202, 3.913, 16.634], [6.86, 2.768, 10.572], [1.683, 9.349, 6.131], [9.099, 6.887, 9.802], [3.358, 4.165, 8.727], [4.925, 0.256, 5.889], [8.33, 8.194, 10.284], [9.61, 0.079, 6.316], [5.833, 0.377, 8.356], [3.784, 1.91, 11.599], [0.012, 7.313, 9.008], [5.95, 8.423, 5.559], [5.747, 9.278, 8.626], [8.11, 1.811, 10.185], [2.451, 2.551, 12.192], [7.364, 8.308, 6.404], [7.399, 1.537, 15.64], [2.105, 6.207, 7.975], [8.232, 7.03, 19.097], [8.967, 1.576, 6.138], [0.851, 1.694, 17.119], [4.511, 8.769, 7.68], [5.462, 8.706, 10.098], [7.072, 8.589, 7.987], [4.584, 9.181, 6.086], [-0.055, 4.659, 12.608], [3.696, 0.244, 11.742], [1.116, 0.447, 8.436], [5.394, 4.7, 11.905], [8.209, 4.13, 6.828], [3.106, 8.949, 5.408], [8.546, 6.308, 13.601], [4.542, 7.667, 12.268], [9.028, 5.799, 11.007], [5.209, 2.197, 12.37], [8.014, 2.541, 7.06], [8.266, 6.064, 8.728], [0.214, 8.792, 12.585], [0.682, 6.831, 7.603], [0.907, 7.991, 6.525], [1.595, 9.665, 12.501], [8.202, 9.428, 11.307], [1.533, 2.036, 8.421], [-0.072, 2.427, 15.971], [8.243, 2.182, 8.632], [1.616, 5.299, 10.556], [2.145, 10.183, 7.443], [6.48, 2.259, 6.652], [2.395, 9.914, 11.118], [10.131, 0.107, 7.873], [10.202, 5.732, 6.947], [9.046, 1.69, 15.621], [7.892, 6.78, 6.234], [8.597, 5.654, 7.178], [3.987, 2.076, 7.461], [8.492, 9.428, 5.996], [0.53, 7.303, 11.967], [1.102, 5.783, 12.035], [3.932, 6.365, 9.912], [9.464, 2.112, 10.975], [5.31, 1.259, 7.093], [0.48, 10.253, 5.437], [3.771, 2.034, 10.002], [3.064, 2.584, 8.659], [1.42, 0.112, 10.02], [7.339, 9.055, 12.609], [2.675, 5.5, 9.294], [4.259, 7.748, 10.696], [8.784, 5.22, 12.506], [4.539, 8.262, 18.64], [3.051, 7.759, 21.293], [1.604, 9.082, 23.569], [6.292, 7.685, 20.706], [8.712, 0.56, 21.033], [2.82, 9.368, 16.734], [8.603, 9.082, 23.567], [2.975, 7.221, 17.916], [1.571, 9.017, 20.953], [3.354, 8.756, 25.381], [3.21, -0.012, 21.669], [5.445, 0.577, 19.162], [10.099, 4.914, 21.759], [1.6, 1.11, 23.367], [6.184, 6.904, 18.653], [7.106, 5.12, 21.771], [3.302, 5.1, 21.7], [5.103, 3.831, 23.567], [0.144, 5.199, 19.194], [8.604, 3.834, 23.571], [1.23, 5.695, 20.802], [-0.124, 9.665, 17.178], [3.353, 1.063, 25.322], [-0.148, 6.316, 25.332], [3.355, 10.195, 23.851], [8.443, 3.765, 19.216], [6.854, 6.314, 25.327], [1.604, 3.834, 23.566], [0.126, -0.165, 21.774], [6.858, -0.188, 21.784], [2.643, 5.759, 19.215], [3.784, 4.071, 19.788], [-0.144, 3.504, 25.38], [6.773, 8.298, 17.23], [5.103, 7.61, 24.957], [-0.148, 10.197, 23.852], [5.236, 0.841, 21.101], [6.852, 3.504, 25.382], [5.189, 5.503, 19.892], [-0.148, 8.758, 25.38], [8.601, 1.11, 23.37], [8.81, 9.258, 20.27], [5.432, 4.584, 16.403], [6.993, 2.203, 20.906], [3.803, 4.352, 15.129], [8.388, 3.745, 21.212], [4.716, 6.746, 21.406], [8.603, 7.61, 24.958], [8.604, 6.362, 23.373], [3.355, 6.314, 25.329], [5.103, 2.359, 24.957], [5.101, 1.109, 23.371], [-0.147, 1.064, 25.324], [1.859, 1.719, 21.354], [6.852, 8.756, 25.382], [0.768, 2.648, 14.604], [5.101, 6.357, 23.374], [1.665, 8.612, 18.984], [8.603, 2.359, 24.956], [1.602, 7.611, 24.961], [1.533, 0.705, 19.688], [3.885, 2.397, 21.006], [-0.146, 4.949, 23.858], [5.104, 9.081, 23.565], [3.354, 4.948, 23.856], [6.854, 1.063, 25.328], [1.54, -0.145, 17.861], [6.854, 4.946, 23.855], [1.602, 6.362, 23.376], [1.604, 2.359, 24.953], [6.855, 10.197, 23.854], [3.353, 3.505, 25.381], [6.764, 2.922, 16.235], [1.769, 4.673, 15.17], [8.468, 7.344, 21.224], [0.436, 8.105, 15.841], [6.027, 5.883, 14.891], [0.008, 2.919, 18.98], [0.382, 2.389, 12.462], [5.635, 10.143, 13.198], [2.191, 5.68, 13.225], [6.849, 1.074, 14.233], [9.071, 5.566, 17.752], [4.778, 3.408, 18.166], [9.12, 7.273, 16.355], [9.75, 9.722, 11.693], [1.768, 3.438, 20.21], [7.786, 3.91, 12.65], [0.304, 7.476, 21.098], [8.733, 1.029, 19.035], [7.069, 0.503, 16.886], [6.941, 5.346, 17.521], [10.018, 2.287, 21.102], [5.545, 9.063, 14.952], [6.829, 2.222, 18.521], [7.357, 7.575, 14.965], [8.481, 9.361, 18.16], [5.168, 9.683, 17.055], [4.53, 6.176, 17.255], [4.49, 5.807, 13.417], [1.782, 6.498, 16.341], [10.171, 8.764, 14.056]]}, "notes_on_the_results": {"known_limit": "Where our DFT code holds a lanthanide's 4f shell in the core, it uses pslibrary's PAW files with an added f projector. That projector was set by agreement with VASP, so a repeat in VASP isn't wholly independent. "}, "run_times": ["melt and quench of 2 cells with the learned potential PET-MAD, 64 runs (174 atoms): 2,765 to 5,926 s each on 4 vCPUs (AMD EPYC, Intel Xeon).", "r²SCAN relaxation in our DFT code, 128 runs (174 atoms): 174 to 1,104 s each on 16 vCPUs (AMD EPYC, Intel Xeon).", "HSE06 single point in our DFT code, 4 runs (174 atoms): 585 to 1,023 s each on 16 vCPUs (AMD EPYC, Intel Xeon)."]}